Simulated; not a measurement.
{"formula": "SrP2O6", "space_group": "P2_1/c", "property": "spin–orbit splittings at the band edges", "method": {"name": "r²SCAN with spin–orbit coupling", "program": "dft", "known_error": "In our tests on 11 semiconductors with no atom heavier than tellurium, r²SCAN's split-off energies were typically 5% under the measured ones (in Carrier and Wei, arXiv:cond-mat/0403409), while its gaps are usually too narrow, and its spin splittings have had only one test against measurement (Sakano et al., arXiv:1205.3005)."}, "notes": ["The bands, and so the gap, were made self-consistent with spin–orbit coupling, with no atom moved.", "The crystal has an inversion, which with time reversal keeps every level twofold, so no band's spins are split.", "The remaining notes are on the crystal's structure and ground state.", "The gap in r²SCAN is typically 20 to 30% too narrow, by our tests."], "caution": "The crystal's structure or ground state is in some doubt; see the notes after the results.", "structure": {"cell": {"a": 4.505, "b": 10.923, "c": 10.41, "beta": 91.67}, "sites": [["Sr", "4e", 0.0294, 0.1926, 0.0138], ["P", "4e", 0.0698, 0.5125, 0.7834], ["P", "4e", 0.4358, 0.6519, 0.2071], ["O", "4e", 0.0175, 0.121, 0.6431], ["O", "4e", 0.0411, 0.5141, 0.6398], ["O", "4e", 0.1012, 0.6109, 0.1693], ["O", "4e", 0.395, 0.0279, 0.3306], ["O", "4e", 0.4695, 0.6732, 0.348], ["O", "4e", 0.4985, 0.2485, 0.8858]], "relaxed_in": "r²SCAN", "starting_structure": "a calculated one from the Materials Project"}, "values": {"r²SCAN_gap_without_the_coupling_eV": 6.32, "r²SCAN_gap_with_the_coupling_eV": 6.32, "valence_top_at": "Γ", "conduction_bottom_at": "Γ", "valence_spin_splitting_meV": 0, "valence_spin_splitting_coefficient_α_eV_Å": 0, "conduction_spin_splitting_meV": 0, "conduction_spin_splitting_coefficient_α_eV_Å": 0}, "measured": ["Measured on Sr(PO3)2 (amorphous): optical gap 6.8 eV (VUV transmission edge).", "Measured on Sr(PO3)2 (amorphous): optical gap 6.8 eV (metaphosphate glass, thin sample, edge at 180 nm, VUV transmission edge)."], "ground_state": {"method": "r²SCAN", "program": "dft", "energy_above_hull_meV_per_atom": 7, "magnetic_order": "none"}, "notes_on_the_results": {"notes": ["Without the coupling, neither edge is a threefold level that lies clear of the other bands, so no split-off energy is given.", "The remaining notes are on the crystal's structure and ground state.", "The crystal lies 7 meV per atom above another structure of this formula, a measured one (COD 8104077) in space group P2_1/c too but with its atoms arranged differently."]}, "run_times": {"this_property": ["r²SCAN+SOC single point with band energies (36 atoms, 20 k-points, with a search for the band edges over many further k-points): 39 s on 16 vCPUs (AMD EPYC)."]}}